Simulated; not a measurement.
{"formula": "V2(PO4)3", "space_group": "P2_1/c", "property": "magnetic ground state among collinear orders", "method": {"name": "r²SCAN+U (U = 1 eV on V)", "program": "dft", "known_error": "On oxides and halides with a U in our tests, it told rightly whether a magnet has a net moment or is an antiferromagnet in 158 of 184, missed measured ordered moments by 0.3 μB on average, and gave an order to 10 of 11 that really have none. Its competing phases and elements may have used one too. Put on one zero, their energies agreed within 0.13 meV per atom in nine of ten, but about one magnetic run in fifty ended in another state."}, "notes": ["The moments are spins alone, and a site's is that within a sphere whose radius is about 0.4 of its atom's shortest bond.", "A label such as V1 counts that element's sites, in the structure's order.", "A U can give moments to a compound with one d electron that really has none, as it does the metal SrVO₃, and VO₂, whose ions really pair."], "caution": "Some of these results are doubtful; see the notes after them.", "structure": {"cell": {"a": 8.287, "b": 8.469, "c": 14.202, "beta": 125}, "sites": [["V", "4e", 0.1286, 0.0311, 0.379], ["V", "4e", 0.3704, 0.0296, 0.1162], ["P", "4e", 0.0298, 0.6174, 0.6414], ["P", "4e", 0.2501, 0.1189, 0.6438], ["P", "4e", 0.4618, 0.7486, 0.9926], ["O", "4e", 0.0198, 0.7151, 0.1804], ["O", "4e", 0.0977, 0.5059, 0.7447], ["O", "4e", 0.0959, 0.0824, 0.6691], ["O", "4e", 0.1768, 0.0684, 0.9552], ["O", "4e", 0.1611, 0.0757, 0.5188], ["O", "4e", 0.1786, 0.61, 0.6123], ["O", "4e", 0.2714, 0.6546, 0.9428], ["O", "4e", 0.2846, 0.2014, 0.1592], ["O", "4e", 0.361, 0.1377, 0.4339], ["O", "4e", 0.4364, 0.0252, 0.7237], ["O", "4e", 0.4728, 0.6307, 0.5764], ["O", "4e", 0.4598, 0.6796, 0.394]], "relaxed_in": "r²SCAN+U (U = 1 eV on V)", "starting_structure": "a calculated one from the Materials Project"}, "values": {"magnetic_order": "ferromagnetic", "kind_of_order_is_decided_in_this_method": false, "net_moment_μB_per_formula_unit": 1.0, "magnetisation_T": 0.057, "site_moments_μB": {"V1": 0.04, "V2": 0.8}, "list_of_orders": [{"order": "parallel spins", "energy_meV_per_magnetic_atom": 0}, {"order": "spins opposed in none of the V2–V2 pairs at 4.89 Å, none at 5.06 Å and half at 5.26 Å", "energy_meV_per_magnetic_atom": 0.7}, {"order": "spins opposed in none of the V2–V2 pairs at 4.89 Å, none at 5.06 Å and all at 5.26 Å", "energy_meV_per_magnetic_atom": 1.2}, {"order": "spins opposed in all of the V2–V2 pairs at 4.89 Å, none at 5.06 Å and none at 5.26 Å", "energy_meV_per_magnetic_atom": 1.6}]}, "ground_state": {"method": "r²SCAN+U", "program": "dft", "energy_above_hull_meV_per_atom": 27}, "notes_on_the_results": {"notes": ["By their coarse meshes of k-points, the list's energies can be several meV off.", "The magnetic order is undecided, since the lowest states are too close to rank with confidence. One of them has opposed spins and no net moment, and the values are for another.", "This is the lowest state found from 14 collinear starts. The list's distances and energies, per magnetic atom, are from rougher runs with fewer k-points, on the structure relaxed from parallel spins. With the full k-points, and relaxed only where that promised a gain, the best other state lies 0.7 meV per magnetic atom higher. The gap depends on the order: in r²SCAN+U and on the same k-points, another state, with opposed spins and no net moment, has a gap that is 0.10 eV wider. In the rougher runs, an opposed order at +3.1 meV per magnetic atom has a gap in r²SCAN+U that is 0.20 eV wider than parallel spins'. The list leaves out further states, from +1.7 up. The atoms that count as magnetic here are half of the V.", "The electrons with a U may settle in several states, and this is the lowest that a search found in this cell."]}}